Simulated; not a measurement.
{"formula": "CoRuP4", "space_group": "P2/m", "property": "Mössbauer parameters", "of": {"nucleus": "99Ru"}, "method": {"name": "r²SCAN", "program": "dft", "known_error": "In our tests its isomer shifts missed 11 measured ones by 0.06 mm/s on average, of a range of 1.9."}, "notes": ["The parameters are for atoms at rest. Velocities are for the γ ray of 89.4 keV. The coupling is eQVzz, for the excited level's tabulated quadrupole moment Q of +231 mb (Stone, IAEA, INDC(NDS)-0833, 2021).", "The isomer shift is against Ru metal, from the density at the nucleus by a straight line that is fitted to the measured shifts of 11 sites. Four of those are complex ions, which we calculated in salts of our own choice. We haven't compared this nucleus's calculated couplings with measured ones.", "Where the asymmetry is near 1, the signs and Vzz's axis say little.", "The remaining notes are on the crystal's structure and ground state.", "r²SCAN puts the magnetic metals Cr, Fe and Co too low in energy beside many of their compounds, so one that has been made can seem unstable, most of all where that element is among its competing phases."], "structure": {"cell": {"a": 4.959, "b": 2.906, "c": 5.732, "beta": 89.97}, "sites": [["Co", "1a", 0, 0, 0], ["Ru", "1h", 0.5, 0.5, 0.5], ["P", "2m", 0.1604, 0, 0.6351], ["P", "2n", 0.3209, 0.5, 0.1199]], "relaxed_in": "r²SCAN", "starting_structure": "a guess, made by putting other elements into a structure that a learned potential had relaxed, and scaling its cell"}, "values": {"sites": {"Ru": {"isomer_shift_mm_per_s": -0.22, "quadrupole_coupling_mm_per_s": 1.33, "Vzz_1e21_V_per_m2": 17.2, "asymmetry": 0.91, "Vzz_axis": "along b"}}}, "ground_state": {"method": "r²SCAN", "program": "dft", "energy_above_hull_meV_per_atom": 34, "magnetic_order": "none"}, "notes_on_the_results": {"notes": ["By Löwdin's projections, Ru's d orbitals hold 7.40 electrons, and dxy + dx²−y² − (dxz + dyz)/2 − dz² is +0.23, with z along the axis of Vzz. These counts move charge from anions to cations, so they compare only between sites with like neighbours, and to about 0.03 electron. A positive imbalance makes Vzz more positive, but uneven p orbitals, which aren't counted, often outweigh it."]}, "run_times": {"this_property": ["r²SCAN single point with electric field gradients, 2 runs (6 atoms): 11 s (4,620 k-points) and 12 s (2,160 k-points) on 16 vCPUs (AMD EPYC).", "r²SCAN single point (6 atoms, 1,008 k-points): 30 s on 4 vCPUs (AMD EPYC).", "Together these used 8.1 vCPU-minutes."]}}